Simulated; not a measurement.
{"series": "Ions by the loss of F from GaF₃₋ₙ(NH2)ₙ, in the gas", "what_changes": "the number of F ligands that NH2 replaces, n", "about": "These values are gathered from the members' own records, and the series may have further members that aren't given here. A pair of members is compared in the methods that have both. The methods disagree on it if two put it in opposite orders, each by more than any stated margin, and it's otherwise too close to tell if one is within that margin. Signs are counted likewise. A percentage is null where the mean size is within the margin. Agreement between methods doesn't show that they're right.", "quantities": [{"quantity": "the threshold at 0 K of dissociative attachment, with the electron on what is lost, in eV", "methods_and_checks": ["A threshold is the least energy that an electron has to bring for the parts at rest, with no barrier or resonance calculated, and a negative one means that the step gives out energy. Single points in PySCF, in a triple-zeta basis with diffuse functions (quadruple zeta for CCSD(T)), on ωB97X-D3(BJ) structures, with a shared spin–orbit shift and, unless the value is vertical, zero-point energy. A member may never have been made. Each ion has the lowest form that any start reached. Other isomers weren't searched for, and may lie lower. Thresholds of attachment aren't checked against measurements."], "members": [{"member": "e⁻ + GaF3 → GaF2 + F⁻", "ωB97M-V": 1.74, "PBE0-D3(BJ)": 1.73, "r²SCAN-D4": 1.75, "B2GP-PLYP-D3(BJ)": 1.78, "CCSD(T)": 1.91}, {"member": "e⁻ + GaF2(NH2) → GaF(NH2) + F⁻", "ωB97M-V": 2.05, "PBE0-D3(BJ)": 2.02, "r²SCAN-D4": 2.03, "B2GP-PLYP-D3(BJ)": 2.07, "CCSD(T)": 2.17}], "agreement": {"margin": 0.05, "all methods": {"on_each_member's_sign": {"agree": 2, "disagree": 0}, "on_each_pair's_order": {"agree": 1, "disagree": 0}}, "PBE0-D3(BJ) against ωB97M-V": {"on_each_member's_sign": {"agree": 2, "disagree": 0}, "on_each_pair's_order": {"agree": 1, "disagree": 0}, "mean_difference": -0.02, "mean_absolute_difference_as_percent_of_the_mean_size": 1.1, "mean_absolute_difference_in_changes_between_members_as_percent_of_their_mean_size": 6.5}, "r²SCAN-D4 against ωB97M-V": {"on_each_member's_sign": {"agree": 2, "disagree": 0}, "on_each_pair's_order": {"agree": 1, "disagree": 0}, "mean_difference": -0.005, "mean_absolute_difference_as_percent_of_the_mean_size": 0.8, "mean_absolute_difference_in_changes_between_members_as_percent_of_their_mean_size": 9.7}, "B2GP-PLYP-D3(BJ) against ωB97M-V": {"on_each_member's_sign": {"agree": 2, "disagree": 0}, "on_each_pair's_order": {"agree": 1, "disagree": 0}, "mean_difference": 0.03, "mean_absolute_difference_as_percent_of_the_mean_size": 1.6, "mean_absolute_difference_in_changes_between_members_as_percent_of_their_mean_size": 6.5}, "CCSD(T) against ωB97M-V": {"on_each_member's_sign": {"agree": 2, "disagree": 0}, "on_each_pair's_order": {"agree": 1, "disagree": 0}, "mean_difference": 0.145, "mean_absolute_difference_as_percent_of_the_mean_size": 7.7, "mean_absolute_difference_in_changes_between_members_as_percent_of_their_mean_size": 16.1}}}, {"quantity": "the threshold at 0 K of dissociative ionisation, in eV", "methods_and_checks": ["A threshold is the least energy that an electron has to bring for the parts at rest, with no barrier or resonance calculated, and a negative one means that the step gives out energy. Single points in PySCF, in a triple-zeta basis with diffuse functions (quadruple zeta for CCSD(T)), on ωB97X-D3(BJ) structures, with a shared spin–orbit shift and, unless the value is vertical, zero-point energy. A member may never have been made. Each ion has the lowest form that any start reached. Other isomers weren't searched for, and may lie lower. The check that follows covers only the members that are marked as within it. On 16 measured thresholds of dissociative ionisation (of halomethanes, three hydrides and three carbonyls), ωB97M-V is off by a mean of 0.25 eV (2.1%), which passes the limit of 3% that was set beforehand, as do its trends."], "members": [{"member": "e⁻ + GaF3 → GaF2⁺ + F + 2 e⁻", "ωB97M-V": 14.33, "PBE0-D3(BJ)": 14.25, "r²SCAN-D4": 14.42, "B2GP-PLYP-D3(BJ)": 14.37, "CCSD(T)": 14.48}, {"member": "e⁻ + GaF2(NH2) → GaF(NH2)⁺ + F + 2 e⁻", "ωB97M-V": 13.22, "PBE0-D3(BJ)": 13.12, "r²SCAN-D4": 13.3, "B2GP-PLYP-D3(BJ)": 13.26, "CCSD(T)": 13.38}], "agreement": {"margin": 0.05, "all methods": {"on_each_member's_sign": {"agree": 2, "disagree": 0}, "on_each_pair's_order": {"agree": 1, "disagree": 0}}, "PBE0-D3(BJ) against ωB97M-V": {"on_each_member's_sign": {"agree": 2, "disagree": 0}, "on_each_pair's_order": {"agree": 1, "disagree": 0}, "mean_difference": -0.09, "mean_absolute_difference_as_percent_of_the_mean_size": 0.7, "mean_absolute_difference_in_changes_between_members_as_percent_of_their_mean_size": 1.8}, "r²SCAN-D4 against ωB97M-V": {"on_each_member's_sign": {"agree": 2, "disagree": 0}, "on_each_pair's_order": {"agree": 1, "disagree": 0}, "mean_difference": 0.085, "mean_absolute_difference_as_percent_of_the_mean_size": 0.6, "mean_absolute_difference_in_changes_between_members_as_percent_of_their_mean_size": 0.9}, "B2GP-PLYP-D3(BJ) against ωB97M-V": {"on_each_member's_sign": {"agree": 2, "disagree": 0}, "on_each_pair's_order": {"agree": 1, "disagree": 0}, "mean_difference": 0.04, "mean_absolute_difference_as_percent_of_the_mean_size": 0.3, "mean_absolute_difference_in_changes_between_members_as_percent_of_their_mean_size": 0.0}, "CCSD(T) against ωB97M-V": {"on_each_member's_sign": {"agree": 2, "disagree": 0}, "on_each_pair's_order": {"agree": 1, "disagree": 0}, "mean_difference": 0.155, "mean_absolute_difference_as_percent_of_the_mean_size": 1.1, "mean_absolute_difference_in_changes_between_members_as_percent_of_their_mean_size": 0.9}}}, {"quantity": "the threshold at 0 K of dissociative attachment, with the electron on what remains, in eV", "methods_and_checks": ["A threshold is the least energy that an electron has to bring for the parts at rest, with no barrier or resonance calculated, and a negative one means that the step gives out energy. Single points in PySCF, in a triple-zeta basis with diffuse functions (quadruple zeta for CCSD(T)), on ωB97X-D3(BJ) structures, with a shared spin–orbit shift and, unless the value is vertical, zero-point energy. A member may never have been made. Each ion has the lowest form that any start reached. Other isomers weren't searched for, and may lie lower. Thresholds of attachment aren't checked against measurements."], "members": [{"member": "e⁻ + GaF3 → GaF2⁻ + F", "ωB97M-V": 2.14, "PBE0-D3(BJ)": 2.16, "r²SCAN-D4": 2.27, "B2GP-PLYP-D3(BJ)": 2.3, "CCSD(T)": 2.35}, {"member": "e⁻ + GaF2(NH2) → GaF(NH2)⁻ + F", "ωB97M-V": 3.27, "PBE0-D3(BJ)": 3.26, "r²SCAN-D4": 3.34, "B2GP-PLYP-D3(BJ)": 3.39, "CCSD(T)": 3.4}], "agreement": {"margin": 0.05, "all methods": {"on_each_member's_sign": {"agree": 2, "disagree": 0}, "on_each_pair's_order": {"agree": 1, "disagree": 0}}, "PBE0-D3(BJ) against ωB97M-V": {"on_each_member's_sign": {"agree": 2, "disagree": 0}, "on_each_pair's_order": {"agree": 1, "disagree": 0}, "mean_difference": 0.005, "mean_absolute_difference_as_percent_of_the_mean_size": 0.6, "mean_absolute_difference_in_changes_between_members_as_percent_of_their_mean_size": 2.7}, "r²SCAN-D4 against ωB97M-V": {"on_each_member's_sign": {"agree": 2, "disagree": 0}, "on_each_pair's_order": {"agree": 1, "disagree": 0}, "mean_difference": 0.1, "mean_absolute_difference_as_percent_of_the_mean_size": 3.7, "mean_absolute_difference_in_changes_between_members_as_percent_of_their_mean_size": 5.3}, "B2GP-PLYP-D3(BJ) against ωB97M-V": {"on_each_member's_sign": {"agree": 2, "disagree": 0}, "on_each_pair's_order": {"agree": 1, "disagree": 0}, "mean_difference": 0.14, "mean_absolute_difference_as_percent_of_the_mean_size": 5.2, "mean_absolute_difference_in_changes_between_members_as_percent_of_their_mean_size": 3.5}, "CCSD(T) against ωB97M-V": {"on_each_member's_sign": {"agree": 2, "disagree": 0}, "on_each_pair's_order": {"agree": 1, "disagree": 0}, "mean_difference": 0.17, "mean_absolute_difference_as_percent_of_the_mean_size": 6.3, "mean_absolute_difference_in_changes_between_members_as_percent_of_their_mean_size": 7.1}}}]}